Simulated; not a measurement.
{"formula": "Mn5Co6As", "space_group": "Immm", "property": "magnetic moments under pressure", "method": {"name": "r²SCAN, from cells of slightly less and more volume with the shape and atoms relaxed, at 0 K", "program": "dft", "known_error": "In our tests of r²SCAN on three strongly magnetic metals, the net moment's fall with pressure was within 12% of the measured one in two of them, but three times too small in YFe₂, and in 29 crystals whose d ln m/d ln V was 1 or more, another meta-GGA found no magnetic order in half, and typically differed by a factor of two in the rest."}, "notes": ["r²SCAN can give V, Cr or Mn moments that are too large, or that the real metal lacks, and may then make it far too soft. In one test, on ten metals in which a third or more of the atoms were of those elements and had at least 1 μB, three bulk moduli were 24 to 43% below the measured ones, and the rest within 18%.", "The remaining notes are on the crystal's structure and ground state.", "r²SCAN puts the magnetic metals Cr, Fe and Co too low in energy beside many of their compounds, so one that has been made can seem unstable, most of all where that element is among its competing phases.", "r²SCAN can give a metal moments that are too large, or that the real one lacks, and can choose the wrong order.", "r²SCAN's large moments on Mn made several metals' volumes over 5% too large in our tests."], "structure": {"cell": {"a": 4.023, "b": 5.7, "c": 12.108}, "sites": [["Mn", "2a", 0, 0, 0], ["Mn", "4i", 0, 0, 0.3302], ["Mn", "4j", 0.5, 0, 0.1664], ["Co", "4h", 0, 0.2471, 0.5], ["Co", "8l", 0, 0.2516, 0.1658], ["As", "2d", 0.5, 0, 0.5]], "relaxed_in": "r²SCAN", "starting_structure": "a guess, made by putting other elements into another crystal's structure, and relaxing or resizing it with learned potentials"}, "values": {"log_moment_slope_with_log_volume": 0.22, "hydrostatic_bulk_modulus_GPa": 204}, "ground_state": {"method": "r²SCAN", "program": "dft", "energy_above_hull_meV_per_atom": 41, "magnetic_order": "ferromagnetic"}, "notes_on_the_results": {"notes": ["With 2% less and more volume (steps of 0.02 in ln V), and the shape and atoms relaxed, in the same magnetic order, the pressure changes by +4.28 and −3.88 GPa, which is a bulk modulus of 204 GPa. Each 1% of volume changes a by 0.33%, b by 0.34% and c by 0.33%.", "The integral of the spin density's size, which is 2.04 μB per atom, changes by −0.43% when squeezed and by +0.44% when stretched, so d ln m/d ln V is 0.22. The net moment doesn't change."]}, "run_times": {"this_property": ["r²SCAN relaxation in a fixed cell, 6 runs (12 atoms, 576 k-points, spin-polarised): from 19 s (2 steps) to 75 s (3 steps) on 16 vCPUs, summing to 3.7 min."]}}